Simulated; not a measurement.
{"formula": "ZnPSeS2", "space_group": "C2/m", "property": "lattice thermal conductivity", "of": {"temperature_K": 300}, "method": {"name": "the phonons' Boltzmann equation with three-phonon, four-phonon and isotope scattering, and wave-like tunnelling between branches, on forces from r²SCAN+rVV10", "program": "The DFT code, phono3py 4.13 and FourPhonon 1.3, with our own scripts for the force constants", "known_error": "In our test of r²SCAN+rVV10 near 300 K on 14 crystals of layers or chains, and none of molecules, it was typically a factor of 1.4 from the measured value, and mostly too high."}, "notes": ["Se and S are ordered here on sites with like surroundings, over which a real sample may mix them at random. The conductivity is the ordered model's. Scattering by disorder is left out, so the disordered alloy's may be several times lower, above all where it mixes unlike masses.", "The conductivity is a mean over directions, for the perfect lattice as it is at 0 K, whether or not that survives to this temperature.", "The force constants were fitted to the forces in 142 randomly displaced supercells, with Born charges found by perturbation theory with r²SCAN.", "Across weak bonds the value is the least sure: in three layered crystals, other random supercells moved it by 11 to 24%, and the ratio of the best direction to the worst by up to 37%.", "The strongest bonds set the cubic forces' share, which says little of a loosely held atom.", "The carriers' medians are weighted by the heat that each mode carries, and that of the free path needn't be the product of the other two. These medians follow whichever modes still carry the heat, so more scattering can raise them.", "Branches are counted from the lowest at each wavevector.", "The phonons' mesh has 990 wavevectors, and a listed mode's share of the heat is that of all its equivalent wavevectors together. The modes nearest Γ also stand for the longer waves that the mesh misses, so their shares, and those of the lowest frequencies, depend on the mesh.", "Tunnelling between branches is in the conductivity, and is left out of the shares of the heat and of the medians.", "Wavevectors q are in the reciprocal axes of the conventional cell.", "The remaining notes are on the crystal's structure and ground state.", "The gap in r²SCAN+rVV10 is typically 20 to 30% too narrow, by our tests."], "caution": "Some of these results are doubtful; see the notes after them.", "structure": {"cell": {"a": 6.109, "b": 10.396, "c": 6.917, "beta": 106.89}, "sites": [["Zn", "4g", 0, 0.1693, 0], ["P", "4i", 0.4376, 0, 0.8336], ["Se", "4i", 0.2464, 0, 0.2564], ["S", "8j", 0.2442, 0.3345, 0.2394]], "relaxed_in": "r²SCAN+rVV10", "starting_structure": "a calculated one, made by putting other elements into a structure from the Materials Project or the Crystallography Open Database and relaxing it with the learned potential PET-OMat"}, "values": {"conductivity_W_per_m_K": 1.2, "conductivity_by_axis_W_per_m_K": {"a": 1.2, "b": 1.5, "c": 0.97}, "principal_conductivities_W_per_m_K": [0.88, 1.2, 1.5], "isotopically_pure_conductivity_W_per_m_K": 1.2, "conductivity_in_100_nm_grains_W_per_m_K": 0.91, "conductivity_by_axis_within_one_100_nm_grain_W_per_m_K": {"a": 1.0, "b": 1.2, "c": 0.57}, "frequency_below_which_heat_is_carried_in_100_nm_grains_cm-1": {"50%": 40, "90%": 112}, "percent_of_heat_by_the_lowest_three_branches_in_100_nm_grains": 75, "lattice_thermal_diffusivity_mm2_per_s": 0.7, "isochoric_heat_capacity_MJ_per_m3_K": 1.73, "heat_carriers": {"median_free_path_nm": 25, "median_speed_km_per_s": 2.5, "median_lifetime_ps": 8.8, "percent_of_heat_capacity_that_carries_half_the_heat": 0.37}, "frequency_below_which_heat_is_carried_cm-1": {"50%": 37, "90%": 88}, "percent_of_heat_by_frequency_cm-1": {"0 to 20": 26, "20 to 40": 38, "40 to 60": 18, "60 to 80": 7, "80 to 100": 3, "100 to 120": 1, "120 to 140": 1, "140 to 160": 1, "over 160": 5}, "percent_of_heat_by_branch": {"1": 30, "2": 22, "3": 30, "4": 7, "5": 1, "6": 2, "7 to 30": 9}, "modes_that_carry_the_most_heat": [{"branch": 3, "at": "q = (0, 1/5, 1/9)", "equivalent_wavevectors": 4, "frequency_cm-1": 38, "speed_km_per_s": 5.4, "lifetime_ps": 13, "percent_of_heat": 4.9}, {"branch": 3, "at": "q = (0, 0, 1/9)", "equivalent_wavevectors": 2, "frequency_cm-1": 16, "speed_km_per_s": 2.9, "lifetime_ps": 80, "percent_of_heat": 4.2}, {"branch": 1, "at": "q = (1/11, 0, −1/9)", "equivalent_wavevectors": 2, "frequency_cm-1": 15, "speed_km_per_s": 2.5, "lifetime_ps": 98, "percent_of_heat": 4.0}, {"branch": 3, "at": "q = (0, 1/5, 0)", "equivalent_wavevectors": 2, "frequency_cm-1": 37, "speed_km_per_s": 5.6, "lifetime_ps": 14, "percent_of_heat": 3.6}, {"branch": 1, "at": "q = (0, 1/5, 1/9)", "equivalent_wavevectors": 4, "frequency_cm-1": 18, "speed_km_per_s": 2.5, "lifetime_ps": 39, "percent_of_heat": 3.0}, {"branch": 3, "at": "q = (0, 1/5, 2/9)", "equivalent_wavevectors": 4, "frequency_cm-1": 40, "speed_km_per_s": 4.8, "lifetime_ps": 11, "percent_of_heat": 2.5}, {"branch": 2, "at": "q = (0, 0, 1/9)", "equivalent_wavevectors": 2, "frequency_cm-1": 8, "speed_km_per_s": 1.6, "lifetime_ps": 120, "percent_of_heat": 1.9}, {"branch": 1, "at": "q = (1/11, 1/5, −1/9)", "equivalent_wavevectors": 4, "frequency_cm-1": 16, "speed_km_per_s": 2.3, "lifetime_ps": 29, "percent_of_heat": 1.8}], "heat_capacity_weighted_anharmonic_linewidth_percent_of_frequency": 6.6, "cubic_forces_at_classical_thermal_displacements_percent_of_harmonic": 16, "four_phonon_percent_of_heat_carrying_phonons_scattering": 14, "tunnelling_percent_of_conductivity": 14}, "ground_state": {"method": "r²SCAN+rVV10", "program": "dft", "energy_above_hull_meV_per_atom": 5, "magnetic_order": "none"}, "notes_on_the_results": {"notes": ["The direction of the lowest principal value lies 13° from the normal to a and b.", "The conductivity would be 15% higher without four-phonon scattering, and 1% higher in the relaxation-time approximation.", "Our own correction for the longest sound waves, which phono3py's mesh samples poorly, gives 14% of the conductivity.", "The grains' walls are taken to scatter every phonon. The conductivity in grains includes 0.18 W/(m K) of tunnelling, which was calculated again with the walls' scattering added to the modes' widths. The values by axis within one grain include tunnelling.", "Tunnelling isn't calculated again for the mean values without four-phonon scattering and with one isotope of each element, but is held at 0.17 W/(m K).", "By the fitted force constants, the lowest optical mode at Γ is 54 cm⁻¹, with 73% of its kinetic energy on Zn and 20% on Se; and the lowest mode of the waves that double the cell, at q = (0, 0, 1/2), is 21 cm⁻¹, moving the atoms mostly along b, with 33% of its kinetic energy on Se, 30% on Zn, 25% on S and 12% on P. Under 40 cm⁻¹ the fit can be off by tens of cm⁻¹, and can hide a weak instability. A mode can be low because its atoms are heavy, so these shares needn't show which atom is held most loosely.", "At 300 K its phonons are strongly damped. Heat then also shifts their frequencies, which is left out, and can change the value by a third or more.", "A separate calculation of its harmonic spectrum, by frozen waves, found no imaginary mode at its own wavevectors."]}, "run_times": {"this_property": ["Drawing of randomly displaced supercells: 1 s on 4 vCPUs (Intel Xeon).", "r²SCAN+rVV10 single point, 140 runs: from 6 s (30 atoms, 12 k-points) to 20 s (50 atoms, 12 k-points) on 16 vCPUs (AMD EPYC), summing to 23 min.", "r²SCAN+rVV10 single point, 6 runs (30 atoms): from 15 s (2×2×2 k-mesh) to 17 s (9 k-points) on 4 vCPUs (AMD EPYC), summing to 99 s.", "r²SCAN DFPT permittivity and Born charges with their ground state (10 atoms, 84 k-points, further k-points of its own for the field's response): 30 s on 16 vCPUs (AMD EPYC).", "phono3py and FourPhonon, phonon Boltzmann transport with three-phonon scattering and randomly sampled four-phonon processes, after a fit of force constants to given forces (10 atoms, 990 three-phonon q-points): 14 min on 16 vCPUs (AMD EPYC).", "Together these used 10 vCPU-hours."]}}